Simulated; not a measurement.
{"formula": "GaCr2Te4", "space_group": "Fd-3m", "property": "orbital make-up of the electronic states", "method": {"name": "r²SCAN+rVV10, with Löwdin's projections of the states", "program": "our DFT code", "known_error": "In our tests on 61 crystals, our DFT code and VASP agreed within 0.05 eV on a centre and 1 point on a share nine times in ten, but another choice of orbitals often changes a share by 10 to 60% of itself, and typically moves a centre by 0.1 eV, or by 0.3 for an early metal's d and 0.7 for a metal's p."}, "notes": ["Our DFT code projects the states on free atoms' orbitals, made orthogonal by Löwdin's method, and our own script averages over energy, so counts and shares are approximate.", "A shell's centre is the mean energy of the middle 80% of its filled states, over all its element's atoms, and its marks are the means around their 10% and 90% points. Its count includes its share of the bonds, so a formally empty shell has one too.", "Energies are from the Fermi level, and states are counted down to −17 eV. A shell may have gaps between its marks, so its centre is a mean and needn't be a level. Weight in a distant band can pull a mark far out, and the centre too.", "Densities of states are of both spins, and are converged to about 5%, except beside narrow peaks and in dips. Those at the Fermi level are averaged over about 0.1 eV, so beside a steep edge they take in its tail.", "The rest of the states lies in shells that aren't named, such as most elements' outer s, or in no orbital, as between the atoms. Most metals' empty p shells aren't projected on, so their neighbours' counts and shares take in part of that weight.", "These states are calculated without spin–orbit coupling, which would split Te 5p.", "The remaining notes are on the crystal's structure and ground state.", "r²SCAN+rVV10 can give a metal moments that are too large, or that the real one lacks, and can choose the wrong order."], "values": {"filled_shells": {"Ga 4s": {"electrons_per_atom": 1.3, "centre_eV": -7.33, "lower_mark_eV": -12.3, "upper_mark_eV": -2.3}, "Ga 4p": {"electrons_per_atom": 1.8, "centre_eV": null, "lower_mark_eV": null, "upper_mark_eV": -2.0}, "Cr 3d": {"electrons_per_atom": 4.9, "centre_eV": -2.62, "lower_mark_eV": -4.4, "upper_mark_eV": -1.5}, "Te 5s": {"electrons_per_atom": 1.7, "centre_eV": -11.91, "lower_mark_eV": -12.8, "upper_mark_eV": -9.0}, "Te 5p": {"electrons_per_atom": 4.4, "centre_eV": -3.44, "lower_mark_eV": -5.8, "upper_mark_eV": -1.6}}, "states_at_the_fermi_level_per_eV_per_atom": 0.29, "mean_states_per_eV_per_atom_in_ranges_from_the_fermi_level": {"−1.5 to 0 eV": 0.24, "−0.3 to 0 eV": 0.21, "0 to 0.3 eV": 0.39, "0 to 1.5 eV": 0.48}, "shares_at_the_fermi_level_percent": {"Cr 3d": 45, "Te 5p": 31, "Ga 4p": 8, "Te 5s": 6, "Ga 4s": 5, "the rest": 5}, "states_at_the_fermi_level_per_eV_per_atom_of_its_element": {"Ga 4s": 0.11, "Ga 4p": 0.16, "Cr 3d": 0.45, "Te 5s": 0.032, "Te 5p": 0.16}}, "structure": {"origin_choice": 2, "cell": {"a": 11.475}, "sites": [["Ga", "8a", 0.125, 0.125, 0.125], ["Cr", "16d", 0.5, 0.5, 0.5], ["Te", "32e", 0.2599, 0.2599, 0.2599]], "relaxed_in": "r²SCAN+rVV10", "starting_structure": "a calculated one from the Alexandria database"}, "ground_state": {"method": "r²SCAN+rVV10", "program": "our DFT code", "energy_above_hull_meV_per_atom": 31, "magnetic_order": "ferromagnetic"}, "notes_on_the_results": {"notes": ["Part of Ga 4p lies far down, among the s bands, which pull its lower mark down to −12.0 eV, and can pull its centre too, which comes out at −5.52 eV, so neither is given as a value.", "Within 1.5 eV of the Fermi level the density of states, per eV and atom and averaged over about 0.1 eV, is highest (0.64) at the upper end of that range. Within 1.5 eV of the Fermi level it is lowest (0.12) at −0.70 eV."]}, "run_times": {"this_property": ["Our DFT code, r²SCAN+rVV10 single point with density of states (14 atoms, 6×6×6 k-mesh, 10×10×10 k-mesh for the density of states, spin-polarised): 64 s on 16 vCPUs (Intel Xeon)."]}}